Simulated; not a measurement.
{"formula": "Ta2Ga3Al4", "space_group": "C2/m", "property": "Bader charges", "method": {"name": "r²SCAN, with Bader's analysis of the density", "program": "our DFT code", "known_error": "In our tests on over 100 crystals, our DFT code's and VASP's mean charges of an element differed by 0.01 e in the median, and by about 0.3 e at most, in perchlorates, where our DFT code's match a calculation with all the electrons."}, "notes": ["Sites are numbered by element in the order of the structure's list, and are given only where an element's atoms differ by 0.05 e or more.", "A Bader charge is not an oxidation state: in a salt it's usually smaller, and in an alloy it also counts how the atoms share the space.", "Our own script averages the atoms' charges, and gives any maximum of the density on a bond between two like atoms of a non-metal or metalloid to those atoms.", "Electrons between the atoms, as in an electride, count as an atom's unless the density has a maximum there.", "The values leave out spin–orbit coupling."], "values": {"mean_charges_e": {"Ta": -0.15, "Ga": -0.6, "Al": 0.52}, "charges_of_unlike_sites_e": {"Ga1": -0.68, "Ga2": -0.56, "Al1": 0.61, "Al2": 0.44}, "mean_basin_volumes_Å3": {"Ta": 19.8, "Ga": 17.3, "Al": 12.8}}, "structure": {"cell": {"a": 9.374, "b": 3.737, "c": 8.764, "beta": 111.86}, "sites": [["Ta", "4i", 0.3463, 0, 0.7837], ["Ga", "2a", 0, 0, 0], ["Ga", "4i", 0.3257, 0, 0.4524], ["Al", "4i", 0.0153, 0, 0.6743], ["Al", "4i", 0.3269, 0, 0.1103]], "relaxed_in": "r²SCAN", "starting_structure": "a calculated one from the Alexandria database"}, "ground_state": {"method": "r²SCAN", "program": "our DFT code", "energy_above_hull_meV_per_atom": 95, "magnetic_order": "none"}, "run_times": {"this_property": ["Our DFT code, r²SCAN single point with Bader charges (9 atoms, 675 k-points): 22 s on 16 vCPUs (Intel Xeon)."]}}